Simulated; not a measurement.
{"formula": "CsLiZn2H6", "space_group": "C2/c", "property": "electric field gradients and quadrupole couplings", "method": {"name": "r²SCAN", "program": "dft", "known_error": "In our tests on 74 crystals, 83 quadrupole couplings of various elements lay typically 10% from the measured ones, and within 25% four times in five, though small ones can be far off."}, "notes": ["The gradients are for atoms at rest. Vzz is the tensor's principal value of largest size. A coupling is the size of eQVzz/h, for the isotope's tabulated quadrupole moment Q (Stone, IAEA, INDC(NDS)-0833, 2021). A site's number counts its element's sites in the structure's order.", "Our tests had no ²H.", "The remaining notes are on the crystal's structure and ground state.", "The gap in r²SCAN is typically 20 to 30% too narrow, by our tests."], "values": {"sites": {"Cs": {"Vzz_1e21_V_per_m2": -3.36, "asymmetry": 0.7, "isotope": "133Cs", "quadrupole_coupling_size_MHz": 0.279, "highest_NQR_line_MHz": 0.057}, "Li": {"Vzz_1e21_V_per_m2": -0.099, "asymmetry": 0.64, "isotope": "7Li", "quadrupole_coupling_size_MHz": 0.095, "highest_NQR_line_MHz": 0.051}, "Zn": {"Vzz_1e21_V_per_m2": -7.96, "asymmetry": 0.43, "Vzz_axis": "towards a neighbouring H", "isotope": "67Zn", "quadrupole_coupling_size_MHz": 23.5, "highest_NQR_line_MHz": 6.81}, "H1": {"Vzz_1e21_V_per_m2": 0.63, "asymmetry": 0.23, "isotope": "2H", "quadrupole_coupling_size_MHz": 0.044, "highest_NQR_line_MHz": 0.035}, "H2": {"Vzz_1e21_V_per_m2": 0.94, "asymmetry": 0.06, "isotope": "2H", "quadrupole_coupling_size_MHz": 0.065, "highest_NQR_line_MHz": 0.05}, "H3": {"Vzz_1e21_V_per_m2": 0.97, "asymmetry": 0.3, "isotope": "2H", "quadrupole_coupling_size_MHz": 0.067, "highest_NQR_line_MHz": 0.055}}}, "structure": {"cell": {"a": 9.942, "b": 13.39, "c": 5.11, "beta": 100.82}, "sites": [["Cs", "4e", 0, 0.205, 0.25], ["Li", "4e", 0, 0.5148, 0.25], ["Zn", "8f", 0.2472, 0.4319, 0.1185], ["H", "8f", 0.079, 0.4224, 0.057], ["H", "8f", 0.175, 0.1684, 0.7918], ["H", "8f", 0.2099, 0.0292, 0.1718]], "relaxed_in": "r²SCAN", "starting_structure": "a calculated one from the Alexandria database"}, "ground_state": {"method": "r²SCAN", "program": "dft", "energy_above_hull_meV_per_atom": 14, "magnetic_order": "none"}, "run_times": {"this_property": ["r²SCAN single point with electric field gradients (20 atoms, 135 k-points): 7 s on 16 vCPUs (Intel Xeon)."]}}